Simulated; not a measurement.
{"formula": "SrAg2Te2", "space_group": "C2/c", "property": "electric field gradients and quadrupole couplings", "method": {"name": "r²SCAN+rVV10", "program": "dft", "known_error": "In our tests on 74 crystals, 83 quadrupole couplings of various elements lay typically 10% from the measured ones, and within 25% four times in five, though small ones can be far off."}, "notes": ["The gradients are for atoms at rest. Vzz is the tensor's principal value of largest size. A coupling is the size of eQVzz/h, for the isotope's tabulated quadrupole moment Q (Stone, IAEA, INDC(NDS)-0833, 2021). A site's number counts its element's sites in the structure's order.", "Spin–orbit coupling is left out, which can move the gradients at and beside Te. In our tests it moved some heavy elements' by next to nothing, and Bi's in Bi₂Se₃ by over half.", "The remaining notes are on the crystal's structure and ground state.", "r²SCAN+rVV10 puts Cu's and Ag's filled d levels too high, so such a compound's gap is typically 0.6 to 1.1 eV too narrow, and can close."], "caution": "The crystal's structure or ground state is in some doubt; see the notes after the results.", "structure": {"cell": {"a": 4.96, "b": 18.001, "c": 6.793, "beta": 91.13}, "sites": [["Ag", "8f", 0.2527, 0.0596, 0.1347], ["Sr", "4e", 0, 0.3113, 0.25], ["Te", "4e", 0, 0.6893, 0.25], ["Te", "4e", 0, 0.9301, 0.25]], "relaxed_in": "r²SCAN+rVV10", "starting_structure": "a calculated one from the Alexandria database"}, "values": {"sites": {"Ag": {"Vzz_1e21_V_per_m2": 11.5, "asymmetry": 0.58}, "Sr": {"Vzz_1e21_V_per_m2": -0.87, "asymmetry": 0.19, "Vzz_axis": "at 41° to its shortest bond (to Te)", "isotope": "87Sr", "quadrupole_coupling_size_MHz": 6.41, "highest_NQR_line_MHz": 1.06}, "Te1": {"Vzz_1e21_V_per_m2": 23.1, "asymmetry": 0.51}, "Te2": {"Vzz_1e21_V_per_m2": -11.6, "asymmetry": 0.05}}}, "ground_state": {"method": "r²SCAN+rVV10", "program": "dft", "energy_above_hull_meV_per_atom": 92, "magnetic_order": "none"}, "notes_on_the_results": {"notes": ["The remaining notes are on the crystal's structure and ground state.", "Another structure of this formula, one from OQMD in space group P-3m1, lies 71 meV per atom below the crystal."]}, "run_times": {"this_property": ["r²SCAN+rVV10 single point with electric field gradients (10 atoms, 120 k-points): 20 s on 4 vCPUs (AMD EPYC)."]}}